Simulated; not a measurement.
{"film": "amorphous InGaZnO₄ of low density (5.24 g/cm³)", "defect": "one added H", "series": "Added H atoms in amorphous InGaZnO₄ of low density (5.24 g/cm³), from site to site", "method": "Plane-wave PAW DFT in our DFT code, at the one k-point (¼, ¼, ¼) and at the film's own fixed lattice. r²SCAN found the structures, with the middle of a smooth cutoff at 330 eV in the searches and then at 540 eV. HSE06, DD-PBE0 and HISS are single points at those structures, at 510 eV. DD-PBE0 has 1/ε∞ = 0.307 of exact exchange, by the film's calculated ε∞, and HISS is a double range-separated hybrid. An even number of electrons was relaxed without spin, and then tested for a lower magnetic state in r²SCAN, but in the hybrids only at saddles with a narrow gap. \"HSE06, relaxed\" is no single point, but has each structure converged again in HSE06. At each charge DFT relaxed starting structures about the site, and for a full shell that stayed there a learned potential proposed more. The lowest form at the site was taken, which needn't be the lowest in the cell. Where hops were searched, it then settled, step by step, into any lower minimum that it reaches with its electrons kept, either over less than 0.2 eV or, if that minimum is no hop away, by a way no higher than its lowest hop. Values are for the settled form unless they say otherwise. H was searched throughout one sphere, of radius 3.5 Å about an O, so its forms lie at different places. At +1 it's a hydroxyl. At −1 it was searched as H⁻ on metal, and separately as a hydroxyl beside two electrons that metals trap within 4.2 Å of the H, and a level takes the lower of those in each method unless it says otherwise. That second search mostly began by drawing two metals together as the O between them made way. It had no learned potential, hops or settling, so how fast its form arises is unknown, and charge 0 wasn't started from it. A formation energy has the Fermi level at the conduction edge, counts O from ½O₂ and H from ½H₂ at rest, and has Kumagai and Oba's correction for a charge's images. A level (q/q′) is the Fermi level at which those charges tie. Levels are counted from the same method's conduction edge in the perfect cell, with its atoms at rest, so a negative one is in the gap and a positive one in the band. That edge is at Γ, from a 2×2×2 mesh. Electrons that spread over more than a quarter of the atoms are the band's, and give no value. Atoms' shares and charges, lengths and harmonic wavenumbers are r²SCAN's. A free energy adds the ideal gas and three modes for each atom that comes or goes, and no other change in the film's vibrations or edges. To see whether the glass itself had relaxed, each full shell's form was undone, with any missing O put back in the best of up to 25 holes. A form one hop away wasn't, and may include such a gain. It's the end of one of the lowest few hops, and others may end lower. In, Ga and Zn count as bonded to O within 2.65, 2.35 and 2.5 Å, and to H within 2.45, 2.2 and 2.25. A bond to O is broken or made if it passes that by 0.15 Å on both sides. Coordinates are in Å from the O, the vacant site, the H or the middle of two H.", "film's_making": "The film is modelled by 8 cubic, periodic and stoichiometric cells of 168 atoms, with no surface and no hydrogen of their own. A learned potential cooled each from a melt, at 10 K/ps from 1,900 to 700 K, in a swollen box that it then released, which left it less dense, with wider voids. r²SCAN relaxed the cells to zero pressure, though a cube keeps a shear stress of about 1 GPa, and aged them: it put a vacancy (neutral, and +2) or a proton at each O, or a hydride beside each metal atom, relaxed, undid that and relaxed again, and kept any form that was over 0.04 eV lower with no O–O or metal–metal bond. A wider search can still find lower ones. A sputtered or ALD film isn't made so, and its structure may differ.", "known_errors": "At 34 sites r²SCAN's search was repeated with twice the effort and another seed. Of their 60 forms, 49 kept their energy within 0.05 eV. Seven came out lower, by up to 0.4 eV (about 30% of r²SCAN's gap), and four higher, by up to 0.75. Forms in five compositions were relaxed again in cells eight times as large, in r²SCAN at the lower cutoff and with no new search. Some bare vacancies then gave their electrons to the band, and fell by 0.4 to 1.5 eV (30% of r²SCAN's gap or more), so the small cell can hold forms that a film wouldn't. They were all three neutral ones whose filled level lay within 0.3 eV of the conduction edge, three of 13 from there to 0.7, and seven of nine at +1 within 0.6, but none of 13 deeper forms. With electrons kept at the defect, 39 levels moved by 0.05 eV (root mean square; 4% of that gap), and 81 formation energies by 0.06, but 20 others, in which more than five atoms move over 0.5 Å, by 0.18 (15%). At the same structures, 16 r²SCAN levels differed in VASP by 0.04 eV, and 40 formation energies by 0.07 (root mean squares; 3 and 5% of the gap). From each method's conduction edge, 29 levels lay on average 0.57 eV higher in r²SCAN than in the RPA with G₀W₀'s edge, and 0.40 higher in HSE06 (19 and 14% of G₀W₀'s gap). DD-PBE0's and HISS's differed from the RPA's by 2 and 5% of it (root mean squares), though their gaps are 17% wider. Those tests were made before the hydroxyl was searched at −1. With about twice the starts its energy stayed within 0.05 eV at 17 of 24 sites, fell at six, by up to 0.3 eV (about 25% of r²SCAN's gap), and rose at one, by 0.4. A site then also starts from the whole cell's other minima, which lowered about one in eight, by a median of 0.3 eV and up to 1.2. Others may be missed by as much. In cells eight times as large, 20 forms with two electrons trapped beside one H were relaxed again too. Five of the nine whose filled level lay over r²SCAN's conduction edge or within 0.3 eV of it gave them to the band, but none of 11 deeper ones. With their electrons kept, their levels moved by 0.05 eV (root mean square; 3% of r²SCAN's gap). With the hydroxyl, 13 r²SCAN levels differed in VASP by 0.02 eV (2% of the gap), and 11 lay on average 0.57 eV over the RPA's, HSE06's 0.36 over, DD-PBE0's 0.04 under and HISS's 0.06 over (19, 12, 1 and 2% of G₀W₀'s gap). The correction for images puts its whole charge at the H, which by a model of two point charges lowers its level by about 0.02 eV.", "lab_check": "We found no measured thermodynamic level or formation energy of this defect in an amorphous film, so those and their trends with composition are unchecked. r²SCAN and HSE06 make H a shallow donor in crystalline ZnO, In₂O₃ and β-Ga₂O₃, as H or muonium is observed to be, while DD-PBE0 and HISS put its (+1/−1) level 0.3 eV under β-Ga₂O₃'s conduction edge. In dense amorphous InGaZnO₄ each method makes the lowest H⁺ stabler than the lowest H⁻ up to the conduction edge, in all eight cells, and in HSE06 no neutral atom was stable at any of 58 sites, as measured carriers and muons imply. A hydroxyl beside two trapped electrons, which was searched after that check, is stabler than the cell's lowest H⁺ at the edge in one of them in DD-PBE0 and HISS, and in none in r²SCAN or HSE06. With no bar set, H⁻'s filled level there (at the 50 or so sites where it stood out from the valence band) was on average 27% shallower in HSE06 than a measured state that grows with H but may be OH's, and 3 to 6% deeper in HISS and DD-PBE0. Five of hydrogen's harmonic wavenumbers in crystalline ZnO and In₂O₃ were 5.3% from measured ones in r²SCAN (root mean square, with the stretches' anharmonicity taken out), which just misses our bar of 5%. HSE06's gap of amorphous InGaZnO₄ is 21% under measured ones, and DD-PBE0's and HISS's are 8 to 9% over.", "cell": {"atoms": "In24 Ga24 Zn24 O96", "side_Å": 13.43, "film's_density_g/cm³": 5.24}, "site": "cell 7, site 163, an O that was chosen at random, apart from its cell's others", "cell's_gap_eV": {"r²SCAN": 1.35, "HSE06": 2.48, "DD-PBE0": 3.72, "HISS": 3.36, "HSE06, relaxed": 2.5}, "calculated_static_permittivity_in_the_correction": 10.0, "charges": [{"charge": "+1", "starting_structures": "54, of which 13 went to another place or bonding", "hydrogen_is": "a hydroxyl", "hydrogen": [{"nearest_O_Å": 0.975, "next_O_Å": 2.35, "between_those_O_Å": 3.3, "nearest_O's_metals": "Zn at 1.97 Å (4 O), In at 2.12 Å (4 O), In at 2.49 Å (6 O)", "Bader_charge_e": 0.6}], "from_the_chosen_site_Å": 3.48, "film's_change": {"furthest_move": "O by 0.27 Å"}, "atoms_within_3.5_Å_xyz": "H 0.00 0.00 0.00; O 0.63 -0.74 -0.07; O -1.11 1.99 0.55; Zn 1.27 -0.76 -1.93; In -0.26 -2.60 0.41; O 1.04 0.49 2.40; O 1.96 2.03 0.10; In 2.70 0.23 0.91; O -1.18 -1.29 -2.32; O 0.68 1.02 -2.66; In 0.59 2.63 1.51; Ga -2.50 1.27 1.49; Ga -0.34 -0.43 3.19; Ga -1.08 0.50 -3.01; O -0.54 -2.11 2.45; O -3.27 -0.04 0.52; O 3.14 -0.39 -1.22; Zn 1.36 2.64 -1.69", "H's_wavenumbers_cm⁻¹": [3588, 931, 773], "formation_energy_eV": {"r²SCAN": -0.67, "HSE06": -0.46, "DD-PBE0": 0.04, "HISS": -0.14, "HSE06, relaxed": -0.41}, "of_which_the_images'_correction_in_r²SCAN_eV": 0.14, "to_add_for_a_free_energy_eV": {"for its H, against 0.05 bar of H₂": {"100 °C": 0.44, "250 °C": 0.57}}}, {"charge": "0", "searched_without": "any start from the hydroxyl beside trapped electrons, which with one electron may be a form too, and the lowest", "starting_structures": "2, of which 1 gave electrons to the conduction band", "hydrogen_is": "H on metal", "hydrogen": [{"nearest_O_Å": 2.286, "its_metals": "Zn at 1.77 Å (4 O), In at 2.38 Å (5 O)", "Bader_charge_e": -0.18}], "from_the_chosen_site_Å": 2.51, "film's_change": {"furthest_move": "Zn by 0.62 Å", "move_over_0.5_Å": "1 Zn", "bonds_broken": "2 Zn–O", "bonds_made": "2 Zn–O"}, "formation_energy_eV": {"r²SCAN": 1.9, "HSE06": 2.24, "DD-PBE0": 2.3, "HISS": 2.4}}, {"charge": "−1", "searched_as": "H⁻ on metal", "starting_structures": "45, of which 8 went to another place or bonding and 9 gave electrons to the conduction band", "hydrogen_is": "H on metal", "hydrogen": [{"nearest_O_Å": 2.554, "its_metals": "In at 1.83 Å (5 O), Zn at 2.01 Å (4 O)", "Bader_charge_e": -0.45}], "from_the_chosen_site_Å": 2.43, "film's_change": {"furthest_move": "Zn by 0.58 Å", "move_over_0.5_Å": "1 Zn", "bonds_broken": "2 Zn–O", "bonds_made": "2 Zn–O"}, "atoms_within_3.5_Å_xyz": "H 0.00 0.00 0.00; In 1.65 0.33 0.74; Zn -0.95 1.73 -0.35; Zn -0.31 -2.42 0.19; Zn 0.44 -0.38 -2.44; O -0.98 0.96 -2.15; O 0.88 2.44 0.32; O 1.52 -1.79 1.23; O -1.42 -1.57 1.66; O -0.24 -2.10 -1.70; O 2.18 0.38 -1.70; O -1.58 1.86 1.44; O 1.04 0.88 2.77; In -2.51 0.16 1.92; In 0.25 -1.83 2.88", "H's_wavenumbers_cm⁻¹": [1409, 890, 683], "highest_filled_Kohn–Sham_level_with_over_8%_on_H,_where_near_or_over_the_valence_edge_eV": {"r²SCAN": -0.92, "HSE06": -1.82, "DD-PBE0": -3.0, "HISS": -2.56, "HSE06, relaxed": -1.94}, "formation_energy_eV": {"r²SCAN": 1.08, "HSE06": 0.91, "DD-PBE0": 0.37, "HISS": 0.57, "HSE06, relaxed": 0.86}, "of_which_the_images'_correction_in_r²SCAN_eV": 0.15, "a_lower_form_one_hop_away": {"hop": "from H on metal to a hydroxyl", "barrier_in_r²SCAN_eV": 0.72, "formation_energy_eV": {"r²SCAN": 0.42, "HSE06": 0.08, "DD-PBE0": -0.42, "HISS": -0.24, "HSE06, relaxed": 0.02}}, "to_add_for_a_free_energy_eV": {"for its H, against 0.05 bar of H₂": {"100 °C": 0.3, "250 °C": 0.42}}}, {"charge": "−1", "searched_as": "a hydroxyl beside two trapped electrons", "starting_structures": "95, of which 35 gave electrons to the conduction band and 21 went to another place or bonding", "hydrogen_is": "a hydroxyl", "hydrogen": [{"nearest_O_Å": 0.968, "next_O_Å": 2.73, "between_those_O_Å": 2.94, "nearest_O's_metals": "Zn at 1.97 Å (4 O), In at 2.16 Å (3 O), In at 2.55 Å (6 O)", "Bader_charge_e": 0.58}], "trapped_electrons": {"in_a_bond_whose_level_is_mixed_with_r²SCAN's_highest_valence_state,_or_lies_under_it": "In with 3 O (and gains 0.39 e), In with 3 O (and gains 0.69 e)", "closest_of_those_metals": "In–In at 2.86 Å, against 3.56 in the perfect film"}, "from_the_chosen_site_Å": 3.48, "film's_change": {"furthest_move": "O by 2.48 Å", "move_over_0.5_Å": "2 O, 1 Zn and 1 In", "bonds_broken": "2 In–O and 1 Zn–O", "bonds_made": "1 In–O, 1 Ga–O and 1 Zn–O"}, "atoms_within_3.5_Å_xyz": "H 0.00 0.00 0.00; O 0.73 -0.63 -0.06; Zn 1.40 -0.57 -1.91; In 0.05 -2.59 0.54; O -1.12 -0.90 -2.32; O 1.10 0.79 2.40; O -1.11 2.45 0.67; In 2.79 0.53 0.93; O 0.78 1.36 -2.57; O 2.04 2.36 0.17; O -0.52 -1.78 2.53; O -1.96 -2.50 0.02; O -3.13 0.28 0.62; Ga -0.97 0.89 -2.95; Ga -0.27 -0.11 3.23; Ga -2.44 1.63 1.60; In 0.66 2.90 1.60; O 3.21 -0.02 -1.20", "H's_wavenumbers_cm⁻¹": [3707, 863, 656], "trapped_electrons'_Kohn–Sham_level_eV": {"HSE06": -1.92, "DD-PBE0": -3.04, "HISS": -2.54, "HSE06, relaxed": -1.95}, "formation_energy_eV": {"r²SCAN": 0.32, "HSE06": 0.19, "DD-PBE0": -0.25, "HISS": 0.11, "HSE06, relaxed": 0.17}, "of_which_the_images'_correction_in_r²SCAN_eV": 0.05, "to_add_for_a_free_energy_eV": {"for its H, against 0.05 bar of H₂": {"100 °C": 0.44}}, "relaxed_at_+1,_in_r²SCAN_at_the_lower_cutoff": {"over_the_form_given_at_+1_eV": 0.04, "film's_furthest_atom_from_its_first_place_Å": 0.54}}], "level_(+1/−1)_from_the_conduction_edge_eV": {"r²SCAN": 0.5, "HSE06": 0.33, "DD-PBE0": -0.15, "HISS": 0.13, "HSE06, relaxed": 0.29}, "that_level_with_each_form_at_−1_eV": {"searched as H⁻ on metal": {"r²SCAN": 0.88, "HSE06": 0.68, "DD-PBE0": 0.16, "HISS": 0.35, "HSE06, relaxed": 0.64}, "searched as a hydroxyl beside two trapped electrons": {"r²SCAN": 0.5, "HSE06": 0.33, "DD-PBE0": -0.15, "HISS": 0.13, "HSE06, relaxed": 0.29}}, "that_level_with_the_lower_forms_one_hop_away_eV": {"r²SCAN": 0.5, "HSE06": 0.27, "DD-PBE0": -0.23, "HISS": -0.05, "HSE06, relaxed": 0.22}, "stable_charge_at_the_conduction_edge,_before_any_hop": {"r²SCAN": "+1", "HSE06": "+1", "DD-PBE0": "−1", "HISS": "+1", "HSE06, relaxed": "+1"}, "those_methods_agree_on_it": false, "notes": ["At charge 0, in relaxed HSE06, the electrons lie in the conduction band, so there is no value.", "At charge 0, the program warns of gap_may_close in relaxed HSE06.", "At charge 0, relaxing in HSE06 led to another structure, with a move of 3.3 Å, so that has no value.", "In HISS, the other charge is the stable one after that hop.", "In the second form at −1, the film doesn't go back once the defect is undone, but in r²SCAN stays 1.87 eV over where it began."], "note_on_the_runs": "A run of rough relaxations has up to four, with the time of all and the steps of the longest.", "run_times": ["rough r²SCAN relaxations of a search, in our DFT code, 32 runs (168 to 169 atoms): 51 to 591 s each on 8 vCPUs (AMD EPYC).", "relaxations with a learned potential, and not DFT, 2 runs (169 atoms): 7 s each on one shared H100.", "r²SCAN relaxation and single point, in our DFT code, 6 runs (168 to 169 atoms): 252 to 482 s each on 8 vCPUs (AMD EPYC, Intel Xeon).", "single points in HSE06, DD-PBE0, HISS, with the search for lower states, in our DFT code, 4 runs (168 to 169 atoms): 40 to 109 s each on one H200.", "HSE06 relaxation and single point, in our DFT code, 4 runs (168 to 169 atoms): 22 to 63 s each on one H200.", "r²SCAN force constants by finite differences, in our DFT code, 3 runs (169 atoms): 243 to 528 s each on 8 vCPUs (AMD EPYC).", "the molecule H₂ in each method, in our DFT code (2 atoms): 47 s on one H200.", "rough r²SCAN relaxations of a search, in our DFT code, 26 runs (168 to 169 atoms): 178 to 2,879 s each on 4 vCPUs (AMD EPYC, Intel Xeon).", "single points in HSE06, DD-PBE0, HISS, with the search for lower states, in our DFT code (169 atoms): 43 s on one H100.", "HSE06 relaxation and single point, in our DFT code (169 atoms): 33 s on one H100.", "r²SCAN relaxation and single point, in our DFT code (168 atoms): 15 s on one H200.", "single points in r²SCAN, HSE06, DD-PBE0, HISS, with the search for lower states, in our DFT code (168 atoms): 134 s on one H200.", "single points in HSE06, with the search for lower states, in our DFT code (168 atoms): 38 s on one H200."]}